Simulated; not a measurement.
{"formula": "ZnMn2GeO6", "space_group": "R3", "property": "phonon spectrum", "method": {"name": "harmonic phonons by finite displacements in r²SCAN+U", "program": "The DFT code for the forces and phonopy 4.13 for the dynamical matrices, with our own scripts for the force constants, their interpolation and the sums", "known_error": "In our tests of r²SCAN on magnetic insulators, mostly with a U, the highest optical frequency at Γ, without any longitudinal shift, was typically 1% from the measured one and at worst 35% (17 crystals), and the entropy, which lacks the spins' part, up to 22% too low (4). Those tests had phonopy's usual interpolation, and not this one, which hasn't been tested against measurement. It's least sure for the softest sound waves, which it can make too stiff or too soft, and so for the displacements, above all in layers, chains or molecules."}, "notes": ["The force constants are from frozen waves at 4 distinct wavevectors, on a superlattice that is at least 10 Å across.", "The LO–TO splitting is from Born charges and ε∞ found by perturbation theory with PBEsol+U, on the crystal as relaxed in PBEsol+U, with a U of 3.9 eV on Mn, so the longitudinal modes and the highest frequency are less sure than the rest.", "The sums over the modes are given whether or not the crystal survives to each temperature, and leave out anharmonicity, thermal expansion and the spins' part.", "An instability between the calculated wavevectors could be missed, as could a weak one to a uniform strain.", "The Debye temperature is that of a Debye spectrum with the same mean frequency, and can lie far from the usual one, which rests on the sound waves.", "Wavevectors q are in the reciprocal axes of the conventional cell.", "The remaining notes are on the crystal's structure and ground state.", "In our tests on oxides, the gap in r²SCAN with a U missed measured ones by 0.5 eV on average, and was about as often too wide as too narrow.", "r²SCAN+U can choose the wrong magnetic order, or give one to a crystal that really has none."], "structure": {"cell": {"a": 5.006, "c": 14.034}, "sites": [["Zn", "3a", 0, 0, 0], ["Mn", "3a", 0, 0, 0.2114], ["Mn", "3a", 0, 0, 0.7312], ["Ge", "3a", 0, 0, 0.5273], ["O", "9b", 0.0116, 0.3789, 0.7954], ["O", "9b", 0.043, 0.6917, 0.2806]], "relaxed_in": "r²SCAN+U (U = 1.7 eV on Mn)", "starting_structure": "a calculated one from the Alexandria database"}, "values": {"has_imaginary_modes": false, "highest_frequency_cm-1": 669, "optical_frequencies_at_gamma_cm-1": [122, 189, 189, 193, 216, 216, 248, 286, 286, 338, 338, 384, 384, 387, 410, 446, 446, 496, 496, 531, 542, 542, 560, 582, 648, 648, 662], "frequencies_at_zone_boundary_cm-1": {"q = (0, 0, 3/2)": [78, 78, 128, 144, 144, 182, 221, 242, 242, 254, 294, 294, 352, 352, 372, 372, 373, 392, 445, 445, 501, 501, 548, 561, 561, 593, 632, 632, 651, 660], "q = (1/2, 0, 1/2)": [101, 108, 115, 136, 160, 183, 200, 210, 222, 263, 297, 305, 323, 351, 359, 372, 387, 419, 440, 469, 504, 516, 545, 555, 564, 576, 613, 642, 662, 667], "q = (0, 1/2, 1)": [108, 117, 134, 140, 158, 170, 188, 216, 233, 247, 290, 311, 326, 350, 366, 377, 388, 400, 439, 463, 503, 533, 545, 552, 580, 589, 605, 621, 659, 663]}, "dispersion_cm-1": {"(ζ, 0, 0)": {"ζ = 0": [0, 0, 0, 122, 189, 191, 193, 216, 222, 248, 286, 286, 338, 365, 384, 386, 387, 410, 446, 448, 496, 531, 542, 542, 560, 582, 618, 648, 649, 662], "ζ = 3/4*": [83, 107, 123, 139, 165, 181, 200, 218, 234, 247, 293, 298, 346, 358, 365, 373, 383, 404, 443, 460, 500, 523, 535, 559, 569, 590, 605, 637, 655, 662], "ζ = 3/2": [108, 117, 134, 140, 158, 170, 188, 216, 233, 247, 290, 311, 326, 350, 366, 377, 388, 400, 439, 463, 503, 533, 545, 552, 580, 589, 605, 621, 659, 663]}, "(ζ, ζ, 0)": {"ζ = 0": [0, 0, 0, 122, 189, 191, 193, 216, 222, 248, 286, 286, 338, 365, 384, 386, 387, 410, 446, 448, 496, 531, 542, 542, 560, 582, 618, 648, 649, 662], "ζ = 1/3*": [106, 112, 139, 146, 163, 176, 181, 201, 216, 271, 283, 316, 335, 348, 366, 375, 386, 409, 436, 474, 502, 512, 543, 561, 573, 583, 609, 625, 662, 668], "ζ = 1/2": [108, 117, 134, 140, 158, 170, 188, 216, 233, 247, 290, 311, 326, 350, 366, 377, 388, 400, 439, 463, 503, 533, 545, 552, 580, 589, 605, 621, 659, 663]}, "(0, 0, ζ)": {"ζ = 0": [0, 0, 0, 137, 189, 189, 216, 216, 239, 256, 286, 286, 338, 338, 384, 384, 388, 411, 446, 446, 496, 496, 542, 542, 542, 578, 635, 648, 648, 662], "ζ = 3/4*": [50, 50, 113, 136, 160, 170, 231, 234, 235, 258, 288, 290, 341, 351, 375, 380, 382, 403, 442, 451, 492, 506, 545, 547, 551, 585, 639, 642, 643, 662], "ζ = 3/2": [78, 78, 128, 144, 144, 182, 221, 242, 242, 254, 294, 294, 352, 352, 372, 372, 373, 392, 445, 445, 501, 501, 548, 561, 561, 593, 632, 632, 651, 660]}}, "density_of_states": {"bin_width_cm-1": 40, "percent_of_modes": [0, 1, 7, 7, 8, 7, 4, 6, 7, 11, 4, 6, 5, 8, 8, 6, 7]}, "mean_frequency_cm-1": 375, "mean_frequency_by_element_cm-1": {"Zn": 165, "Mn": 276, "Ge": 273, "O": 460}, "debye_temperature_of_the_mean_frequency_K": 719, "widest_gap_cm-1": 16, "branch_groups": [{"branches": 18, "range_cm-1": [0, 419], "kinetic_energy_percent": {"O": 40, "Mn": 29, "Zn": 16, "Ge": 15}}, {"branches": 2, "range_cm-1": [435, 476], "kinetic_energy_percent": {"O": 94}}, {"branches": 10, "range_cm-1": [492, 669], "kinetic_energy_percent": {"O": 89}}], "zero_point_energy_meV_per_atom": 69.7, "vibrational_free_energy_meV_per_atom": {"50 K": 70, "100 K": 69, "200 K": 61, "298 K": 47, "600 K": -33, "1000 K": -193}, "vibrational_entropy_J_per_K_mol_atoms": {"50 K": 0.8, "100 K": 3.6, "200 K": 10.7, "298 K": 17.4, "600 K": 32.2, "1000 K": 44.3}, "isochoric_heat_capacity_J_per_K_mol_atoms": {"50 K": 2.1, "100 K": 6.6, "200 K": 14.3, "298 K": 18.7, "600 K": 23.0, "1000 K": 24.2}, "isochoric_specific_heat_at_298_K_J_per_g_K": 0.543, "mean_on_site_force_constant_N_per_m": {"Zn": 134, "Mn": 310, "Ge": 397, "O": 220}, "rms_displacement_along_one_axis_at_298_K_Å": {"Zn": 0.083, "Mn": 0.065, "Ge": 0.06, "O": 0.074}, "rms_displacement_along_one_axis_at_0_K_Å": {"Zn": 0.043, "Mn": 0.038, "Ge": 0.034, "O": 0.053}, "rms_displacement_by_axis_at_298_K_Å": {"Zn": {"c": 0.097, "perpendicular to c": 0.075}, "Mn": {"c": 0.067, "perpendicular to c": 0.064}, "Ge": {"c": 0.064, "perpendicular to c": 0.058}, "O": {"c": 0.078, "perpendicular to c": 0.071}}}, "ground_state": {"method": "r²SCAN+U", "program": "dft", "energy_above_hull_meV_per_atom": 43, "magnetic_order": "ferromagnetic"}, "notes_on_the_results": {"notes": ["For the interpolation, each force constant, apart from the dipoles' part, which is summed by Ewald's method, is shared among its pair's periodic images, with weights that fall as the seventh power of their distance, and the shares are then adjusted to meet Born and Huang's conditions of rotational invariance and zero stress. That leaves the modes at the superlattice's own wavevectors as they were calculated.", "The optical frequencies at Γ are without the shift of the longitudinal modes, which takes none above the highest.", "The zone's boundary is listed only where a wave doubles the cell. The softest mode there has 29% of its kinetic energy on O, 29% on Ge, 23% on Mn and 19% on Zn, and moves the atoms mostly perpendicular to c.", "The forces are those of its calculated ferromagnetic order at 0 K.", "The dispersion's lines are in the reciprocal axes of the conventional cell, and run from Γ up to the wave that doubles the primitive cell. A point with * is interpolated, which is least sure for the lowest branches, and can make a real mode imaginary, or an imaginary one real. At ζ = 0 the longitudinal modes have their shift for that direction.", "The remaining notes are on the crystal's structure and ground state.", "The gap depends on the magnetic order: on the k-points of the final runs in r²SCAN+U, an order with opposed spins at +0.6 meV per Mn has a gap about 0.4 eV wider than the given order's."]}, "run_times": {"this_property": ["r²SCAN+U single point (10 atoms, 6×6×6 k-mesh, spin-polarised): 24 s on 4 vCPUs (AMD EPYC).", "r²SCAN+U single point, 92 runs (spin-polarised): from 12 s (10 atoms, 6×6×6 k-mesh) to 39 s (20 atoms, 108 k-points) on 16 vCPUs (AMD EPYC), summing to 39 min.", "PBEsol+U single point, 3 runs (10 atoms, spin-polarised): from 8 s (98 k-points) to 20 s (8×8×8 k-mesh) on 4 vCPUs (AMD EPYC), summing to 46 s.", "PBEsol+U relaxation (10 atoms, 98 k-points, spin-polarised, 6 steps): 19 s on 4 vCPUs (Intel Xeon).", "PBEsol+U relaxation (10 atoms, 200 k-points, spin-polarised, 2 steps): 7 s on 16 vCPUs (AMD EPYC).", "PBEsol+U single point with band energies (10 atoms, 432 k-points, bands at 249 k-points, spin-polarised): 22 s on 16 vCPUs (AMD EPYC).", "PBEsol+U single point with band energies, 2 runs (10 atoms, 432 k-points, spin-polarised): 26 s (bands at 52 k-points) and 34 s (bands at 30 k-points) on 4 vCPUs.", "PBEsol+U DFPT permittivity and Born charges with their ground state (10 atoms, 6×6×6 k-mesh, further k-points of its own for the field's response, spin-polarised): 38 s on 16 vCPUs (AMD EPYC).", "phonopy, phonon spectrum and thermal properties from given force constants (10 atoms): 6 s on 4 vCPUs (AMD EPYC).", "phonopy, phonon spectrum and thermal properties from given force constants (10 atoms): 47 s on 1 vCPU (Intel Xeon).", "phonopy, phonon density of states from given force constants (10 atoms): 19 s on 1 vCPU (Intel Xeon).", "phonopy, phonon dispersion from given force constants (10 atoms): 1 s on 1 vCPU (Intel Xeon).", "Together these used 11 vCPU-hours."]}}